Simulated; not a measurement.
{"formula": "CsCrBr3", "space_group": "C2/c", "property": "relaxed structure and formation energy", "method": {"name": "r²SCAN+U+rVV10 (U = 1 eV on Cr)", "program": "dft", "known_error": "On oxides and halides with a U in our tests, it missed measured formation enthalpies by 0.03 eV per atom and volumes by 2% on average. Its competing phases and elements may have used one too. Put on one zero, their energies agreed within 0.13 meV per atom in nine of ten, but about one magnetic run in fifty ended in another state."}, "notes": ["DFT took every step of the relaxation. No distortion of lower symmetry was looked for, except any that an order of spins or orbitals brings, so the crystal may be unstable against one.", "The hull is built from a list of measured and predicted phases of these elements, in the same method. Most of those were relaxed by a learned potential and then loosely by DFT, which in a few left the potential's cell as it was.", "The energies of the metals with a U, and of O₂, F₂ and Cl₂, each have a shift that is fitted to measured formation enthalpies.", "A label such as Br1 counts that element's sites, in the structure's order.", "The formation energy is relative to bcc Cs, Cr's fitted energy and solid Br₂.", "In our tests on five chlorides and bromides, the gap in r²SCAN with a U was up to 1.5 eV too narrow.", "r²SCAN+U+rVV10 can choose the wrong magnetic order, or give one to a crystal that really has none.", "With a U, an order of the d orbitals can distort a crystal far more than it really does."], "caution": "Some of these results are doubtful; see the notes after them.", "structure": {"cell": {"a": 7.595, "b": 12.89, "c": 6.448, "beta": 92.05}, "sites": [["Cs", "4e", 0, 0.3364, 0.25], ["Cr", "4a", 0, 0, 0], ["Br", "4e", 0, 0.8428, 0.25], ["Br", "8f", 0.2474, 0.0852, 0.2187]], "relaxed_in": "r²SCAN+U+rVV10 (U = 1 eV on Cr)", "before_relaxation": {"source": "a measured one from the Crystallography Open Database", "space_group": "P6_3mc", "cell": {"a": 7.588, "c": 6.506}, "sites": [["Cs", "2b", "1/3", "2/3", 0], ["Cr", "2a", 0, 0, 0.2454], ["Br", "6c", 0.1614, 0.8386, 0.5215]]}}, "values": {"formation_energy_eV_per_atom": -1.457, "energy_above_hull_meV_per_atom": 0, "band_gap_eV": 1.28, "gap_is_direct": false, "least_direct_gap_eV": 1.33, "density_g_per_cm3": 4.47, "volume_Å3_per_atom": 31.54, "magnetic_order": "antiferromagnetic", "kind_of_order_is_decided_in_this_method": true, "net_moment_μB_per_formula_unit": 0.0, "dimensions_of_bonding": 3, "is_polar": false, "nearest_neighbours_Å": {"Cr–Br": 2.56, "Cs–Br": 3.74}, "neighbours": {"Cs": "12 Br at 3.74 to 4.00 Å [CsBr₁₂ anticuboctahedron]", "Cr": "6 Br (2 at 2.56, 2 at 2.59 and 2 at 2.88 Å) [CrBr₆ octahedron, uneven bonds, angles 84 to 96°]", "Br1": "2 Cr at 2.59 Å (77° apart) and 4 Cs (2 at 3.80 and 2 at 3.97 Å)", "Br2": "2 Cr at 2.56 and 2.88 Å (73° apart) and 4 Cs at 3.74 to 4.00 Å"}, "shortest_distances_of_other_pairs_Å": {"Cr–Cr": 3.22}, "lowest_mixture_of_other_formulas": [{"formula": "Cs2CrBr4", "space_group": "I4/mmm", "share_of_atoms": 0.7, "formation_energy_eV_per_atom": -1.617, "structure_is_by_analogy": true}, {"formula": "CrBr2", "space_group": "C2/m", "share_of_atoms": 0.3, "formation_energy_eV_per_atom": -0.964, "structure_is_from": "the Materials Project"}], "energy_above_that_mixture_meV_per_atom": -35}, "measured": ["The calculation began from the structure of COD 2107039 (Li and Stucky, Acta Crystallographica B 29, 1529, 1973).", "Measured on CsCrBr3 (P63mc): volume 32.44 Å³/atom (diffraction)."], "notes_on_the_results": {"notes": ["The crystal's relaxation began in space group P6_3mc with 10 atoms in the primitive cell, and didn't keep that symmetry.", "Through its 6 Br, Cr shares faces with 2 Cr. That count leaves out Cs.", "Another structure of this formula, one built by analogy with a form of CsCrCl₃, in space group C2/m, lies 2 meV per atom above the crystal, which counts as a tie, and has nearly the same volume.", "Occupations of the d shells' natural orbitals, out of 1 for each spin, with U = 1 eV on Cr: Cr, majority 0.99 × 3, 0.98, 0.31 and minority 0.18, 0.09, 0.06, 0.04 × 2.", "The electrons with a U may settle in several states, and this is the lowest that a search found in this cell. The orbitals with a U have less symmetry than the starting structure, and the atoms were free to follow.", "The band gap is indirect, from the zone-boundary point k = (0, 0, 0.5) to the zone-boundary point k = (0.5, 0.5, −0.5). The least direct gap lies at a point near k = (0.45, 0.53, 0.22). Here k is in the reciprocal axes of the conventional cell."]}, "run_times": {"relaxation_and_ground_state": ["r²SCAN+U+rVV10 single point, 2 runs (10 atoms, 36 k-points, spin-polarised): 42 s each on 4 vCPUs (AMD EPYC).", "r²SCAN+U+rVV10 search for the lowest filling of the orbitals, 6 runs (10 atoms, spin-polarised, light settings): from 28 s (8 k-points) to 5.1 min (12 k-points) on 4 vCPUs (AMD EPYC), summing to 12 min.", "r²SCAN+U+rVV10 single point, 24 runs (10 atoms, spin-polarised): from 15 s (16 k-points, light settings) to 37 s (40 k-points, light settings) on 4 vCPUs (AMD EPYC), summing to 11 min.", "r²SCAN+U+rVV10 single point, 10 runs (spin-polarised, light settings): from 9 s (10 atoms, 36 k-points) to 19 s (20 atoms, 20 k-points) on 16 vCPUs (AMD EPYC), summing to 2.2 min.", "r²SCAN+U+rVV10 relaxation, 11 runs (10 atoms, spin-polarised): from 15 s (120 k-points, 2 steps) to 37 s (80 k-points, 8 steps) on 16 vCPUs (AMD EPYC), summing to 4.5 min.", "r²SCAN+U+rVV10 single point with band energies, 3 runs (10 atoms, 120 k-points, spin-polarised): from 24 s (bands at 30 k-points) to 44 s (bands at 114 k-points) on 16 vCPUs (AMD EPYC), summing to 1.7 min.", "Together these used 3.9 vCPU-hours."]}}